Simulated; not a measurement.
{"formula": "Mn2AlSi", "space_group": "Pmmm", "property": "altermagnetism and spin splitting", "method": {"name": "r²SCAN", "program": "dft", "known_error": "Its classing of a given order agreed with a second analysis for all 137 antiferromagnets in our tests, so it is as sure as the calculated order and structure."}, "notes": ["These values belong to the calculated collinear order, which may well not be the real one, and another order would have others.", "In the calculated order, spins are opposed in all of the Mn–Mn pairs at 2.60 Å and in none at 2.69 Å. The real crystal's pattern can be another.", "The remaining notes are on the crystal's structure and ground state.", "r²SCAN can give a metal moments that are too large, or that the real one lacks, and can choose the wrong order."], "caution": "The crystal's structure or ground state is in some doubt; see the notes after the results.", "values": {"is_altermagnet": false, "largest_spin_moment_within_a_sphere_μB": 2.99}, "structure": {"cell": {"a": 2.687, "b": 3.623, "c": 5.332}, "sites": [["Mn", "2q", 0, 0, 0.2562], ["Al", "1f", 0.5, 0.5, 0], ["Si", "1h", 0.5, 0.5, 0.5]], "relaxed_in": "r²SCAN", "starting_structure": "a calculated one from the Alexandria database"}, "ground_state": {"method": "r²SCAN", "program": "dft", "energy_above_hull_meV_per_atom": 51, "magnetic_order": "antiferromagnetic"}, "notes_on_the_results": {"notes": ["It isn't an altermagnet, since a translation takes one spin's atoms to the other's, which makes the two spins' bands the same at every k-point. None of the orders that were searched is one.", "The remaining notes are on the crystal's structure and ground state.", "The crystal's relaxation began in space group P4/mmm with 4 atoms in the primitive cell, and didn't keep that symmetry.", "Another structure of this formula, one built by analogy with a form of Fe₂AlSi, in space group P4/nmm, lies 17 meV per atom below the crystal.", "Against the structure on which the magnetic orders were first compared, the lowest one's relaxation strains the crystal by up to 17.1%."]}}